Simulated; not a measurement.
{"fragment": "RuH", "formula": "RuH", "face": "CsCl-type RuSi(110)", "about": "Part of a network of reactions for the thermal atomic layer deposition of RuSi on itself. The slab was cut from the crystal at rev-vdW-DF2's lattice (a = 2.931 Å), and is 6.3 Å thick, with its lowest 50% of atoms held and Ru and Si outermost. In rev-vdW-DF2 it had the lowest surface energy of 8 endings of 5 low-index faces that aren't polar, each in its smallest cell, at chemical potentials midway between those of the film's equilibria with its two neighbouring solids. In rev-vdW-DF2's tests of this slab with Cl, CO and an adatom, a finer k-mesh than the energies' moved an energy of adsorption by up to 0.03 eV (1.5%), a wider cell (where the site was the same) by 0.02 eV (1.1%), and more held layers by 0.04 eV (2.2%), where the percentages are of those energies' mean size. The film is taken to be this form of the crystal, though it may grow in another, or be amorphous.", "method": "Plane-wave PAW DFT. rev-vdW-DF2 made the structures and vibrations, from starts that learned potentials proposed, and r²SCAN+rVV10, optB88-vdW and RPBE are single points on those structures. optB88-vdW is close kin to rev-vdW-DF2, so their agreement shows little, and RPBE has no dispersion, so it binds large fragments too weakly. A star marks what is adsorbed. Each fragment is alone in its cell on a clean face, where a film that grows is crowded and rough. Energies are electronic, with no zero-point energy unless they say so. The slab is Ru32Si32, with its lowest 32 atoms held, in a cell of 0.97 nm² by 22.5 Å, with a dipole correction. Its k-mesh is 2×2 shifted for structures and 3×3 for energies, which are extrapolated from a Gaussian smearing of 0.2 eV. Each energy had a search for lower electronic states. rev-vdW-DF2's also tested for a magnet, and the other methods have spin only where it found one. Free molecules and solids were relaxed in rev-vdW-DF2 too, in cells and meshes of their own, and each method has one cutoff for them and the slab. Atoms count as bonded within 1.22 times the sum of their covalent radii plus 0.1 Å, and hollows of different stacking aren't told apart. Wavenumbers are with the slab held still, so by the reduced mass the stretch of a bond to one of its atoms is too low, by up to about half where that atom is much the lighter.", "search": "The learned potential PET-MAD relaxed 32 starts, which were made by docking it at random sites. It then tried 16 changes to the lowest. Another learned potential relaxed 48 more starts. DFT relaxed 2 of the proposed structures.", "known_errors": ["Against 9 binding energies of H, O and small molecules on Ru, Rh and Ir, derived from measurements, the mean absolute error was 0.33 eV (29% of the mean size) in rev-vdW-DF2, 0.49 (43%) in r²SCAN+rVV10, 0.33 (29%) in optB88-vdW and 0.29 (25%) in RPBE. In rev-vdW-DF2, all of them were too strong. RPBE's error is mostly that of NH₃ and two alkanes, which it binds too weakly or not at all. In rev-vdW-DF2, 7 differences between them of over 0.2 eV (0.61 on average) were 25% off, and 100% had the right sign. So rev-vdW-DF2 missed our pass mark (0.2 eV and 25%, with differences under 50% off and 85% right in sign). Trends between faces are barely tested. No measured case had a halogen, a precursor or a large ligand, or was on Mo or a compound.", "In all 26 whole reactions that were checked against tabulated enthalpies (of metal halides, carbonyls and RuO₄), all four methods put the way from the gaseous precursor to the film too far uphill, by a mean 1.6 to 1.9 eV a molecule (47% to 57% of the mean size). Their spread doesn't show this error, and how it's shared among the steps is unknown.", "A random 75 early fragments were searched again, about three times as hard and from another seed. In rev-vdW-DF2 that found a state over 0.1 eV lower (3% of a mean formation energy) in 6 of them, by at most 0.8 eV. The larger ones among them had had about 50 to 65 starts on PET-MAD, where later ones have 112."], "first_starts_that_became_something_else_on_PET-MAD": {"Ru* + H*": 3}, "formation_energy_eV": {"reaction": "Ru(solid) + 0.5 H2(g) → RuH*", "rev-vdW-DF2": 1.38, "r²SCAN+rVV10": 1.3, "optB88-vdW": 1.34, "RPBE": 1.31, "range": "0.08 eV, 6% of their mean size (0.08 eV without RPBE)", "signs": "agree"}, "in_rev-vdW-DF2": {"bonded": "Ru to 2 Ru and 2 Si; H to 1 Ru", "bonds_to_the_slab_Å": {"Ru1–Si(s)": [2.26, 2.27], "Ru1–Ru(s)": [2.68, 2.79], "H2–Ru(s)": [1.76]}, "own_bonds_Å": {"Ru1–H2": 1.77}, "bader_charge_e": -0.78, "bader_charges_e": {"Ru1": -0.57, "H2": -0.2}, "work_function_eV": {"clean": 5.14, "with_it": 4.83}, "d_band_centre_of_the_bonded_atoms_when_clean_eV": -1.33, "largest_move_of_a_slab_atom_Å": 0.22, "wavenumbers_cm-1": "96 136 188 345 1084 1369", "poses_and_their_eV_above_it_on_the_structures_mesh": [["Ru to 2 Ru and 2 Si; H to 1 Ru", 0.0], ["Ru to 2 Ru and 2 Si", 0.17]], "structure_Å": "Ru1 0.00 0.00 1.57; H2 1.50 -0.96 1.60; Si(s) 1.03 1.34 0.04; Si(s) -0.90 -1.39 0.03; Ru(s) 1.85 -1.27 -0.09; Ru(s) -1.65 1.22 -0.16"}, "run_times": ["a search for a fragment's poses with the learned potential PET-MAD (66 atoms): 89 s on 16 vCPUs (Intel Xeon).", "relaxations with a learned potential, and not DFT (66 atoms): 5 s on one shared H100.", "rev-vdW-DF2 relaxation of a slab, 3 runs (64 to 66 atoms): 22 to 202 s each on 16 vCPUs (AMD EPYC).", "rev-vdW-DF2 single point on a slab, with a search for lower electronic states, 3 runs (64 to 66 atoms): 13 to 423 s each on 16 vCPUs (AMD EPYC).", "r²SCAN+rVV10 single point on a slab, with a search for lower electronic states, 2 runs (64 to 66 atoms): 57 to 129 s each on 16 vCPUs (AMD EPYC, Intel Xeon).", "optB88-vdW single point on a slab, with a search for lower electronic states, 2 runs (64 to 66 atoms): 25 to 28 s each on 16 vCPUs (AMD EPYC).", "RPBE single point on a slab, with a search for lower electronic states, 2 runs (64 to 66 atoms): 15 to 35 s each on 16 vCPUs (AMD EPYC, Intel Xeon).", "rev-vdW-DF2 force constants of an adsorbate by finite differences in the DFT code (66 atoms): 198 s on 16 vCPUs (Intel Xeon)."]}